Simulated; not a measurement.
{"formula": "BiScO3", "space_group": "Pnma", "property": "band gap under pressure", "method": {"name": "r²SCAN, from cells of slightly less and more volume with the shape and atoms relaxed, at 0 K", "program": "dft", "known_error": "In our tests of r²SCAN on nine mostly stiff crystals without moments, the gap's dE/d ln V was on average 1.0 eV from the measured one and its dE/dP 7 meV per GPa, though a soft crystal's error per GPa can be many times that."}, "notes": ["The slopes leave out spin–orbit coupling, which can change them.", "The remaining notes are on the crystal's structure and ground state.", "With spin–orbit coupling a gap in r²SCAN is usually too narrow, so it needn't be nearer the real one than the gap without."], "caution": "The crystal's structure or ground state is in some doubt; see the notes after the results.", "structure": {"cell": {"a": 11.66, "b": 16.195, "c": 5.834}, "sites": [["Bi", "4c", 0.111, 0.25, 0.1883], ["Bi", "4c", 0.3792, 0.25, 0.8206], ["Bi", "8d", 0.1349, 0.0007, 0.321], ["Sc", "8d", 0.1212, 0.1251, 0.7542], ["Sc", "8d", 0.1285, 0.6247, 0.7509], ["O", "4c", 0.1626, 0.25, 0.8207], ["O", "4c", 0.3255, 0.25, 0.1829], ["O", "8d", 0.0092, 0.1482, 0.0369], ["O", "8d", 0.015, 0.6543, 0.4661], ["O", "8d", 0.0815, 0.5007, 0.6852], ["O", "8d", 0.233, 0.1043, 0.4671], ["O", "8d", 0.2551, 0.0927, 0.9731]], "relaxed_in": "r²SCAN", "starting_structure": "a measured one from the Crystallography Open Database"}, "values": {"gap_slope_with_pressure_meV_per_GPa": -27.0, "gap_slope_with_log_volume_eV": 2.59, "least_direct_gap_slope_with_log_volume_eV": 2.31, "hydrostatic_bulk_modulus_GPa": 95.6}, "ground_state": {"method": "r²SCAN", "program": "dft", "energy_above_hull_meV_per_atom": 25, "band_gap_eV": 3.23, "band_gap_with_spin_orbit_eV": 2.95, "magnetic_order": "none"}, "notes_on_the_results": {"notes": ["With 2% less and more volume (steps of 0.02 in ln V), and the shape and atoms relaxed, the pressure changes by +2.01 and −1.82 GPa, which is a bulk modulus of 95.6 GPa. Each 1% of volume changes a by 0.20%, b by 0.31% and c by 0.49%.", "The r²SCAN gap changes by −48 meV when squeezed and by +55 meV when stretched, so dE/d ln V is 2.59 eV and dE/dP is −27.0 meV per GPa.", "The least direct gap changes by −44 meV when squeezed and by +48 meV when stretched, so its dE/d ln V is 2.31 eV and its dE/dP is −24.1 meV per GPa.", "The remaining notes are on the crystal's structure and ground state.", "The ground state's band edges weren't searched for again with spin–orbit coupling, so its gap with that may be too wide.", "Without spin–orbit coupling, a wide gap in r²SCAN of an oxide of Bi is typically within about 10% of the measured edge of absorption."]}, "run_times": {"this_property": ["r²SCAN relaxation in a fixed cell, 6 runs (80 atoms, 40 k-points): from 90 s (3 steps) to 2.6 min (6 steps) on 16 vCPUs (AMD EPYC), summing to 12 min.", "r²SCAN single point with band energies, 3 runs (80 atoms, 8 k-points, bands at 17 k-points): 33 to 38 s each on 16 vCPUs (AMD EPYC), summing to 1.8 min.", "Together these used 3.8 vCPU-hours."]}}